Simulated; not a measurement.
{"formula": "BaPa2Se5", "space_group": "I4/mcm", "property": "Bader charges", "method": {"name": "r²SCAN+rVV10, with Bader's analysis of the density", "program": "our DFT code", "known_error": "In our tests on over 100 crystals, our DFT code's and VASP's mean charges of an element differed by 0.01 e in the median, and by about 0.3 e at most, in perchlorates, where our DFT code's match a calculation with all the electrons."}, "notes": ["A Bader charge is not an oxidation state: in a salt it's usually smaller, and in an alloy it also counts how the atoms share the space.", "Our own script averages the atoms' charges, and gives any maximum of the density on a bond between two like atoms of a non-metal or metalloid to those atoms.", "Electrons between the atoms, as in an electride, count as an atom's unless the density has a maximum there.", "The values leave out spin–orbit coupling.", "The remaining notes are on the crystal's structure and ground state.", "Few compounds of Pa have been made, so a missing competing phase is likelier than usual.", "A partly filled 5f shell has several states in r²SCAN, and a calculation can end in one that is up to 0.1 eV per atom above the lowest, with another gap and another ranking of the magnetic orders.", "r²SCAN puts the filled 5f levels of protactinium too high and the empty ones too low, which can close a gap, and then makes its magnetic order unreliable.", "r²SCAN+rVV10 can give a metal moments that are too large, or that the real one lacks, and can choose the wrong order."], "caution": "The crystal's structure or ground state is in some doubt; see the notes after the results.", "structure": {"cell": {"a": 7.83, "c": 14}, "sites": [["Ba", "4a", 0, 0, 0.25], ["Pa", "8h", 0.1556, 0.6556, 0], ["Se", "4c", 0, 0, 0], ["Se", "16l", 0.1488, 0.6488, 0.3673]], "relaxed_in": "r²SCAN+rVV10", "starting_structure": "a calculated one from the Open Quantum Materials Database"}, "values": {"mean_charges_e": {"Ba": 1.48, "Pa": 1.99, "Se": -1.09}, "mean_basin_volumes_Å3": {"Ba": 26.2, "Pa": 20.1, "Se": 29.7}}, "ground_state": {"method": "r²SCAN+rVV10", "program": "our DFT code", "energy_above_hull_meV_per_atom": 0, "magnetic_order": "ferromagnetic", "kind_of_order_is_decided_in_this_method": false}, "notes_on_the_results": {"notes": ["The remaining notes are on the crystal's structure and ground state.", "The ground state's moments on protactinium are the spins alone, without the orbital moments that spin–orbit coupling brings. The real moments on protactinium, and their order, may be quite different, or they may vanish.", "The magnetic order is undecided, since the lowest states are too close to rank with confidence.", "Spin–orbit coupling takes the ground state's density of states at the Fermi level from 0.42 to 0.73 per eV per atom. So large a change may come from a sharp peak, and is then unreliable."]}, "run_times": {"this_property": ["Our DFT code, r²SCAN+rVV10 single point with Bader charges (16 atoms, 256 k-points, spin-polarised): 2.7 min on 16 vCPUs (Intel Xeon)."]}}